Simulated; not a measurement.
{"formula": "NbIr", "space_group": "P4/mmm", "property": "surface energy and work function", "of": {"face": "(1 0 0)", "termination": "half a plane of Ir, with Nb at 1.43 Å beneath it as cut"}, "method": {"name": "r²SCAN on a slab", "program": "dft", "known_error": "In our r²SCAN tests, work functions were 0.2 eV too low on average and up to 0.7 (37 faces of 16 crystals), and five elements' mean surface energies within 21% of measurement; compounds' are untested."}, "notes": ["The surface stress is rough: in our test on one face of a metal, it went from 0.8 to 1.9 N/m with the mesh and the thickness.", "The cut leaves half of one plane on each side, and a face that ends in a whole plane can have very different values.", "The cut breaks 36.1 Nb–Ir (2.80 Å), 9.0 Ir–Ir (2.86 Å) and 9.0 Nb–Nb (2.86 Å) bonds per nm², for the two new faces together.", "The slab is bare and stoichiometric. A learned potential (PET-OMat) chose its cut and starting positions, from which r²SCAN relaxed it. A reconstruction may have been missed, and no other thickness was tried.", "The values leave out spin–orbit coupling."], "structure": {"cell": {"a": 2.861, "c": 3.869}, "sites": [["Nb", "1a", 0, 0, 0], ["Ir", "1d", 0.5, 0.5, 0.5]], "relaxed_in": "r²SCAN", "starting_structure": "a measured one from the Crystallography Open Database", "slab": {"atoms": 20, "thickness_A": 14.3, "surface_cell": {"a": 2.86, "b": 7.74, "gamma": 90.0}}}, "values": {"surface_energy_J_per_m2": 2.8, "work_function_eV": 4.31, "tensile_surface_stress_averaged_over_directions_N_per_m": 1.9, "outer_atoms_move_out_from_slab_middle_A": {"Ir": -0.23}}, "ground_state": {"method": "r²SCAN", "program": "dft", "energy_above_hull_meV_per_atom": 0, "magnetic_order": "none"}, "notes_on_the_results": {"notes": ["Another cut of this face gives 2.85 J/m², as the mean of its two sides."]}, "run_times": {"this_property": ["The learned potential PET-OMat, first guess at the structure, which DFT may not use (2 atoms): 12 s on 4 vCPUs (Intel Xeon).", "The learned potential PET-OMat, screening and relaxations of candidate slabs, 3 runs (at most 112 atoms): from 19 s (1 face) to 65 s (12 faces) on 16 vCPUs (AMD EPYC), summing to 1.7 min.", "r²SCAN relaxation in a fixed cell, 4 runs (cell with vacuum): from 25 s (10 atoms, 130 k-points, 3 steps) to 83 s (20 atoms, 65 k-points, 5 steps) on 16 vCPUs (AMD EPYC), summing to 4.0 min.", "r²SCAN relaxation in a fixed cell (8 atoms, 169 k-points, cell with vacuum, 3 steps): 57 s on 4 vCPUs (AMD EPYC).", "r²SCAN single point, 3 runs (cell with vacuum): from 17 s (14 atoms, 228 k-points) to 31 s (16 atoms, 190 k-points) on 16 vCPUs (AMD EPYC), summing to 72 s.", "r²SCAN single point, 7 runs: from 6 s (2 atoms, 6,137 k-points) to 55 s (10 atoms, 266 k-points, cell with vacuum) on 4 vCPUs, summing to 2.8 min.", "Together these used 2.1 vCPU-hours.", "These runs were for 5 cuts of its faces together."]}}